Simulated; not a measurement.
{"formula": "Ba3CrN4", "space_group": "Pbca", "property": "electric field gradients and quadrupole couplings", "method": {"name": "r²SCAN", "program": "dft", "known_error": "In our tests on 74 crystals, 83 quadrupole couplings of various elements lay typically 10% from the measured ones, and within 25% four times in five, though small ones can be far off."}, "notes": ["The gradients are for atoms at rest. Vzz is the tensor's principal value of largest size. A coupling is the size of eQVzz/h, for the isotope's tabulated quadrupole moment Q (Stone, IAEA, INDC(NDS)-0833, 2021). A site's number counts its element's sites in the structure's order.", "The remaining notes are on the crystal's structure and ground state.", "The gap in r²SCAN is typically 20 to 30% too narrow, by our tests."], "caution": "Some of these results are doubtful; see the notes after them.", "structure": {"cell": {"a": 10.211, "b": 11.785, "c": 10.571}, "sites": [["Ba", "8c", 0.0321, 0.1065, 0.128], ["Ba", "8c", 0.1217, 0.6446, 0.0283], ["Ba", "8c", 0.1983, 0.1182, 0.7265], ["Cr", "8c", 0.2007, 0.113, 0.405], ["N", "8c", 0.0812, 0.0182, 0.3517], ["N", "8c", 0.1279, 0.2179, 0.4942], ["N", "8c", 0.1919, 0.5398, 0.5036], ["N", "8c", 0.2132, 0.6702, 0.2773]], "relaxed_in": "r²SCAN", "starting_structure": "a guess, made by putting other elements into another crystal's structure, and relaxing or resizing it with learned potentials"}, "values": {"sites": {"Ba1": {"Vzz_1e21_V_per_m2": 13.2, "asymmetry": 0.43, "isotope": "137Ba", "quadrupole_coupling_size_MHz": 75.2, "highest_NQR_line_MHz": 38.7}, "Ba2": {"Vzz_1e21_V_per_m2": -13.4, "asymmetry": 0.49, "isotope": "137Ba", "quadrupole_coupling_size_MHz": 76.3, "highest_NQR_line_MHz": 39.6}, "Ba3": {"Vzz_1e21_V_per_m2": 11.0, "asymmetry": 0.25, "isotope": "137Ba", "quadrupole_coupling_size_MHz": 63.0, "highest_NQR_line_MHz": 31.8}, "Cr": {"Vzz_1e21_V_per_m2": -1.12, "asymmetry": 0.68, "isotope": "53Cr", "quadrupole_coupling_size_MHz": 4.07, "highest_NQR_line_MHz": 2.19}, "N1": {"Vzz_1e21_V_per_m2": -0.84, "asymmetry": 0.83, "Vzz_axis": "at 88° to its shortest bond (to Cr)", "isotope": "14N", "quadrupole_coupling_size_MHz": 0.414, "highest_NQR_line_MHz": 0.397}, "N2": {"Vzz_1e21_V_per_m2": 1.5, "asymmetry": 0.72, "Vzz_axis": "at 84° to its shortest bond (to Cr)", "isotope": "14N", "quadrupole_coupling_size_MHz": 0.743, "highest_NQR_line_MHz": 0.691}, "N3": {"Vzz_1e21_V_per_m2": 1.35, "asymmetry": 0.84, "Vzz_axis": "at 83° to its shortest bond (to Cr)", "isotope": "14N", "quadrupole_coupling_size_MHz": 0.665, "highest_NQR_line_MHz": 0.639}, "N4": {"Vzz_1e21_V_per_m2": 1.24, "asymmetry": 0.75, "Vzz_axis": "at 80° to its shortest bond (to Cr)", "isotope": "14N", "quadrupole_coupling_size_MHz": 0.613, "highest_NQR_line_MHz": 0.575}}}, "ground_state": {"method": "r²SCAN", "program": "dft", "energy_above_hull_meV_per_atom": 0, "magnetic_order": "none"}, "notes_on_the_results": {"notes": ["By Löwdin's projections, N2's p orbital along the axis of Vzz holds 1.35 electrons, and the two across it 1.35 each on average; N3's p orbital along the axis of Vzz holds 1.35 electrons, and the two across it 1.36 each on average; N4's p orbital along the axis of Vzz holds 1.36 electrons, and the two across it 1.36 each on average. These counts move charge from anions to cations, so they compare only between sites with like neighbours, and to about 0.03 electron. In our tests an imbalance of under 0.2 electron followed the gradient poorly.", "Where the asymmetry is near 1, Vzz's sign and axis say little.", "The remaining notes are on the crystal's structure and ground state.", "Learned potentials relaxed some other structures of this formula and put them higher, and DFT didn't calculate them, so one may still be lower."]}, "run_times": {"this_property": ["r²SCAN single point with electric field gradients (64 atoms, 36 k-points): 58 s on 16 vCPUs (Intel Xeon).", "r²SCAN single point (64 atoms, 36 k-points): 1.7 min on 16 vCPUs (Intel Xeon).", "Together these used 42 vCPU-minutes."]}}